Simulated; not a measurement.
{"formula": "Mo2Mn3Ni", "space_group": "P6_3/mmc", "property": "altermagnetism and spin splitting", "method": {"name": "r²SCAN", "program": "dft", "known_error": "Its classing of a given order agreed with a second analysis for all 137 antiferromagnets in our tests, so it is as sure as the calculated order and structure."}, "notes": ["The remaining notes are on the crystal's structure and ground state.", "A non-collinear magnetic order, of which none was calculated, may be lower.", "r²SCAN can give a metal moments that are too large, or that the real one lacks, and can choose the wrong order."], "caution": "The crystal's structure or ground state is in some doubt; see the notes after the results.", "structure": {"cell": {"a": 4.852, "c": 7.817}, "sites": [["Mo", "4f", "1/3", "2/3", 0.0653], ["Mn", "6h", 0.8297, 0.6594, 0.25], ["Ni", "2a", 0, 0, 0]], "relaxed_in": "r²SCAN", "starting_structure": "a calculated one from the Alexandria database"}, "values": {"is_altermagnet": false, "largest_spin_moment_within_a_sphere_μB": 2.99, "best_other_order_less_best_altermagnet_meV_per_magnetic_atom": -43}, "ground_state": {"method": "r²SCAN", "program": "dft", "energy_above_hull_meV_per_atom": 153, "magnetic_order": "antiferromagnetic"}, "notes_on_the_results": {"notes": ["In the calculated order, spins are opposed in 2/3 of the Mn–Mn pairs at 2.37 Å and in 2/3 at 2.48 Å. The real crystal's pattern can be another.", "It isn't an altermagnet, since a translation takes one spin's atoms to the other's, which makes the two spins' bands the same at every k-point. Of the orders that were searched, the best altermagnet lies 43 meV per Mn higher.", "The remaining notes are on the crystal's structure and ground state.", "In its magnetic order, a distortion strains the crystal by up to 0.8% and shifts atoms by up to 0.09 Å, which is averaged out in the structure that is given."]}}